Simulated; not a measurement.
{"material": "amorphous SiO₂/largely crystalline HfO₂ with an oxide layer of 75% Ta and 25% Ga", "family": "dipole layers between amorphous silica and largely crystalline hafnia", "design": {"dopant": "Ga", "codopant": "Ta", "share": 75}, "added_cations_1e14_per_cm2": {"Ga": 1.81, "Ta": 5.44}, "method": "Learned potentials made this structure. NEP89 quenched the two films, and PET-MAD relaxed them, and then, with every mass set to 25 u, melted the middle of the stack at 5000 K, held it at 3200 K for 4.5 ps, cooled it to 1400 K in 9 ps and then to 100 K, and relaxed it. r²SCAN at 500 eV (PAW, Γ point, dipole correction) then relaxed it for up to 12 steps, towards 0.12 eV/Å. Atoms tagged 0 stayed where the potentials put them, and those tagged 2 moved as one body. The undoped stacks' and crystalline oxides' values were calculated beforehand in the DFT code, with the same PAW files. A threshold shift is the vacuum step of a blank, which is the same stack with a layer of HfO₂, less this stack's.", "check_against_measurements": "This method missed its check: for six elements, differences between mean shifts were 0.32 V off, where 0.25 was allowed and predicting no change gives 0.44. That supports a large change's direction, and not its size. The other quantities are unchecked. No measured shift was compared for Ga.", "limits": "There is no silicon channel, gate metal or fixed charge, and the layer was put at the interface by hand. The potentials have no explicit long-range electrostatics. PET-MAD's energies favour large dipoles more than r²SCAN's do, so it probably exaggerates differences between layers. The slab's free faces can set its gap. The melt's height is fixed by an assumed volume for each oxide, which the added thickness mostly repeats.", "note": "This is one small glass. Its step scatters from glass to glass by 0.6 to 1.2 V, depending on the layer, so only the mean of many is a prediction. A state's shares are as the DFT code divides it among the atoms, and another division would give other shares.", "zero_of_the_shifts": "The blank only adds HfO₂ to HfO₂, which should shift nothing, yet its vacuum step lies 0.26 ± 0.05 V from that of the stack with no layer, for an unknown cause. So the zero of these shifts is unsure by about that much, and those from the blank were mostly more negative than the measured ones. This layer's mean shift is negative from the blank and positive from the stack with no layer, so the calculation doesn't show which way it moves a threshold.", "threshold_shift_of_all_cells_V": {"mean": -0.124, "standard_error": 0.075, "cells": 127, "mean_from_the_stack_with_no_layer": 0.145}, "r2SCAN": {"vacuum_step_hafnia_less_silica_eV": -1.503, "slab_gap_eV": 3.953, "highest_filled_state_shares": {"Si": 0.0, "O": 0.96, "Hf": 0.02, "Ta": 0.01, "Ga": 0.01}, "lowest_empty_state_shares": {"Si": 0.0, "O": 0.33, "Hf": 0.08, "Ta": 0.59, "Ga": 0.0}, "threshold_shift_V": -0.041, "largest_force_left_eV_per_angstrom": 1.069, "dopants": {"Ga": {"effective_coordination_number": 4.24, "oxygen_bond_angstrom": 1.888, "share_of_its_oxygens_on_Si": 0.0, "share_of_its_oxygens_on_Hf": 0.89}, "Ta": {"effective_coordination_number": 4.77, "oxygen_bond_angstrom": 1.933, "share_of_its_oxygens_on_Si": 0.3, "share_of_its_oxygens_on_Hf": 0.52}}, "Si_O_Si_bridges": 44, "oxygens_on_one_Si": 8, "O_O_bonds": 0}, "structure_from_the_learned_potentials": {"cell_angstrom": [10.5, 10.5, 29.0], "elements": "Si O Si Si Si O O O O Si O O Si O O O O O Si O O Si O O Si Si O Si O Si O O O O Si O O Si O Si O O O Si Si O Si Si Si O Si O O O Si O O O O O O O O Si O O O O O Si O O Hf O Hf O O O O O O Hf O O O Hf Hf O Hf O O Hf Hf Hf O O Hf O Hf O O Hf Hf Hf O Hf O O O Hf O O Hf Hf Hf O O O O O O Hf O O Hf O O O O O O O O O O Hf O O Hf Hf O O O O O Ta O O Ga O Ta O O O O O O O O O Ta O Ta O Ta Ta Ga O O O", "tags": "00001001110001000001110011011001110110111000011011000011100110111100100022121212221221212222211121112112212222112212212112211122222111111211111111111111111111111111111111", "positions_angstrom": [[8.664, 9.329, 6.162], [10.185, 8.838, 6.101], [7.684, 6.596, 6.015], [7.259, 2.282, 8.441], [8.851, 8.507, 11.001], [2.057, 10.131, 6.083], [5.978, 1.662, 7.648], [2.628, 5.532, 11.099], [4.601, 6.448, 12.476], [2.788, 2.366, 9.001], [9.453, 3.037, 5.169], [3.985, 9.291, 7.559], [4.941, 5.082, 6.189], [10.245, 0.06, 9.209], [10.035, 4.465, 7.418], [1.264, 8.725, 8.147], [8.048, 9.364, 7.682], [1.68, 3.224, 8.215], [7.469, 8.053, 8.482], [3.538, 9.493, 12.492], [3.757, 7.415, 9.795], [1.965, 9.76, 12.291], [6.226, 5.941, 5.672], [8.746, 0.332, 5.552], [5.263, 4.336, 9.09], [4.055, 6.255, 10.96], [8.416, 2.32, 7.326], [9.236, 0.79, 10.272], [4.146, 3.18, 9.251], [5.539, 1.998, 6.102], [4.389, 0.881, 5.831], [0.385, 5.827, 12.538], [10.183, 8.087, 10.19], [7.884, 1.405, 9.654], [3.386, 0.126, 6.873], [2.224, 1.812, 10.394], [0.482, 4.88, 9.899], [2.026, 5.938, 6.036], [8.84, 10.107, 11.324], [4.963, 9.958, 11.823], [6.755, 3.702, 9.006], [6.88, 1.986, 5.179], [7.811, 8.13, 5.414], [4.512, 8.522, 8.86], [0.859, 4.606, 8.332], [10.105, 1.892, 11.059], [1.143, 2.003, 11.566], [1.22, 8.806, 6.526], [1.153, 4.981, 11.405], [5.208, 5.304, 10.345], [9.922, 4.499, 5.789], [8.8, 5.603, 5.393], [1.813, 5.718, 7.637], [5.887, 7.891, 8.341], [0.461, 8.274, 14.709], [1.315, 3.5, 12.101], [6.187, 9.252, 12.723], [4.932, 5.23, 7.792], [3.539, 5.602, 5.57], [1.699, 9.51, 10.711], [3.954, 6.315, 15.183], [0.9, 5.006, 5.272], [4.93, 9.627, 10.202], [0.639, 9.226, 9.529], [7.648, 8.097, 10.045], [8.516, 7.776, 12.362], [4.967, 3.49, 5.878], [1.839, 7.519, 5.783], [1.113, 8.809, 13.305], [8.409, 1.913, 5.755], [7.998, 6.759, 7.63], [3.024, 1.074, 8.116], [6.113, 5.308, 22.306], [7.224, 3.559, 22.015], [1.563, 0.101, 19.53], [9.946, 0.056, 21.818], [1.336, 2.154, 15.988], [7.555, 1.81, 23.829], [8.426, 4.895, 13.42], [4.746, 1.806, 23.781], [9.945, 3.552, 21.813], [3.448, 0.056, 23.404], [5.888, 3.521, 17.923], [1.976, 0.055, 22.012], [7.226, 0.061, 22.016], [10.175, 7.135, 19.343], [0.861, 1.806, 22.294], [6.117, 5.343, 20.202], [0.863, 8.806, 22.297], [2.304, 8.807, 23.827], [2.304, 1.808, 23.82], [8.7, 3.556, 23.402], [0.863, 5.305, 22.296], [9.453, 3.642, 19.686], [5.226, 0.607, 17.936], [7.851, 9.373, 15.424], [6.114, 8.81, 22.304], [1.039, 8.584, 20.176], [6.985, 7.108, 19.606], [2.317, 0.428, 17.81], [4.697, 0.059, 21.821], [3.048, 7.459, 19.724], [9.951, 3.034, 16.406], [8.7, 0.058, 23.404], [7.557, 5.307, 23.831], [2.022, 4.53, 18.737], [9.998, 1.807, 23.774], [4.747, 5.307, 23.78], [1.975, 7.056, 22.013], [6.11, 1.809, 22.305], [3.602, 1.103, 14.771], [8.312, 3.192, 17.81], [3.449, 7.055, 23.405], [3.446, 3.556, 23.404], [8.648, 10.496, 19.959], [9.943, 7.055, 21.814], [4.747, 8.806, 23.777], [3.193, 2.998, 19.006], [2.304, 5.306, 23.826], [9.574, 8.101, 17.562], [5.68, 1.759, 20.223], [8.703, 7.056, 23.405], [7.557, 8.812, 23.831], [0.286, 3.502, 18.177], [4.892, 3.626, 19.699], [3.449, 5.444, 19.854], [4.696, 7.056, 21.821], [9.998, 5.304, 23.77], [4.696, 3.556, 21.822], [1.976, 3.558, 22.009], [9.999, 8.801, 23.773], [6.206, 4.759, 15.527], [8.679, 5.615, 19.287], [6.066, 8.906, 20.145], [0.891, 1.797, 20.265], [2.212, 0.267, 15.929], [0.572, 5.225, 20.14], [7.225, 7.06, 22.021], [6.664, 1.68, 17.288], [7.292, 4.96, 17.128], [3.386, 9.505, 19.8], [8.63, 8.342, 19.973], [6.211, 1.802, 15.306], [9.039, 4.95, 16.067], [10.185, 10.403, 18.673], [7.452, 8.352, 13.827], [1.58, 6.834, 18.352], [1.492, 0.804, 12.629], [2.194, 3.712, 15.392], [5.126, 1.028, 12.357], [9.821, 5.555, 14.182], [2.86, 8.828, 15.941], [5.666, 3.737, 13.095], [1.161, 6.969, 15.358], [8.53, 1.924, 20.125], [9.465, 7.577, 14.527], [0.456, 4.07, 14.77], [2.423, 4.925, 16.795], [9.095, 1.222, 16.271], [0.318, 9.658, 15.626], [9.099, 9.792, 16.858], [6.511, 6.92, 14.282], [5.188, 5.343, 14.046], [3.727, 3.728, 14.418], [4.971, 2.126, 13.946], [2.866, 7.038, 16.496], [4.987, 10.478, 19.668], [4.006, 7.38, 17.996], [7.729, 10.442, 18.105], [6.81, 6.776, 17.728]]}, "structure_after_r2SCAN": {"cell_angstrom": [10.5, 10.5, 29.0], "elements": "Si O Si Si Si O O O O Si O O Si O O O O O Si O O Si O O Si Si O Si O Si O O O O Si O O Si O Si O O O Si Si O Si Si Si O Si O O O Si O O O O O O O O Si O O O O O Si O O Hf O Hf O O O O O O Hf O O O Hf Hf O Hf O O Hf Hf Hf O O Hf O Hf O O Hf Hf Hf O Hf O O O Hf O O Hf Hf Hf O O O O O O Hf O O Hf O O O O O O O O O O Hf O O Hf Hf O O O O O Ta O O Ga O Ta O O O O O O O O O Ta O Ta O Ta Ta Ga O O O", "tags": "00001001110001000001110011011001110110111000011011000011100110111100100022121212221221212222211121112112212222112212212112211122222111111211111111111111111111111111111111", "positions_angstrom": [[8.664, 9.329, 6.162], [10.185, 8.838, 6.101], [7.684, 6.596, 6.015], [7.259, 2.282, 8.441], [8.899, 8.464, 10.987], [2.057, 10.131, 6.083], [5.978, 1.662, 7.648], [2.651, 5.442, 10.99], [4.498, 6.691, 12.34], [2.798, 2.378, 8.998], [9.453, 3.037, 5.169], [3.985, 9.291, 7.559], [4.941, 5.082, 6.189], [10.181, 0.046, 9.186], [10.035, 4.465, 7.418], [1.264, 8.725, 8.147], [8.048, 9.364, 7.682], [1.68, 3.224, 8.215], [7.469, 8.053, 8.482], [3.527, 9.627, 12.436], [3.678, 7.423, 9.702], [1.955, 9.871, 12.203], [6.226, 5.941, 5.672], [8.746, 0.332, 5.552], [5.27, 4.346, 9.094], [4.011, 6.289, 10.859], [8.416, 2.32, 7.326], [9.201, 0.765, 10.278], [4.162, 3.18, 9.268], [5.539, 1.998, 6.102], [4.389, 0.881, 5.831], [0.389, 6.028, 12.332], [10.247, 8.09, 10.195], [7.843, 1.371, 9.658], [3.386, 0.126, 6.873], [2.197, 1.896, 10.402], [0.429, 4.899, 9.862], [2.026, 5.938, 6.036], [8.872, 10.064, 11.358], [4.92, 10.072, 11.699], [6.762, 3.707, 9.0], [6.88, 1.986, 5.179], [7.811, 8.13, 5.414], [4.512, 8.522, 8.86], [0.859, 4.606, 8.332], [10.062, 1.902, 11.02], [1.085, 2.076, 11.544], [1.22, 8.806, 6.526], [1.139, 5.03, 11.329], [5.218, 5.373, 10.304], [9.922, 4.499, 5.789], [8.8, 5.603, 5.393], [1.813, 5.718, 7.637], [5.887, 7.891, 8.341], [0.378, 8.538, 14.561], [1.212, 3.574, 12.086], [6.197, 9.376, 12.493], [4.932, 5.23, 7.792], [3.539, 5.602, 5.57], [1.724, 9.646, 10.619], [3.973, 6.688, 15.081], [0.9, 5.006, 5.272], [4.881, 9.66, 10.114], [0.638, 9.262, 9.504], [7.68, 8.127, 10.026], [8.517, 7.603, 12.274], [4.967, 3.49, 5.878], [1.839, 7.519, 5.783], [1.037, 8.899, 13.11], [8.409, 1.913, 5.755], [7.998, 6.759, 7.63], [3.024, 1.074, 8.116], [5.546, 5.756, 21.91], [6.658, 4.006, 21.619], [0.92, 0.477, 19.236], [9.379, 0.503, 21.422], [1.221, 2.535, 15.607], [6.988, 2.257, 23.433], [8.404, 4.815, 13.004], [4.18, 2.253, 23.385], [9.378, 3.999, 21.417], [2.882, 0.503, 23.008], [5.612, 3.924, 17.658], [1.41, 0.502, 21.616], [6.66, 0.508, 21.62], [9.568, 7.462, 18.939], [0.294, 2.253, 21.898], [5.635, 5.822, 19.794], [0.296, 9.253, 21.901], [1.738, 9.254, 23.431], [1.737, 2.256, 23.424], [8.134, 4.003, 23.006], [0.296, 5.752, 21.899], [9.114, 3.767, 19.244], [4.62, 1.063, 17.49], [7.693, 9.653, 15.128], [5.547, 9.257, 21.908], [0.455, 8.954, 19.805], [6.107, 7.591, 18.976], [1.677, 0.837, 17.555], [4.13, 0.506, 21.425], [2.55, 7.845, 19.54], [9.778, 3.349, 15.974], [8.133, 0.505, 23.008], [6.99, 5.754, 23.435], [1.619, 4.992, 18.397], [9.432, 2.254, 23.378], [4.18, 5.755, 23.384], [1.408, 7.503, 21.617], [5.544, 2.256, 21.908], [3.467, 1.441, 14.521], [8.056, 3.336, 17.313], [2.882, 7.502, 23.009], [2.88, 4.003, 23.008], [7.807, 10.763, 19.568], [9.377, 7.502, 21.418], [4.18, 9.253, 23.381], [2.775, 3.423, 18.6], [1.737, 5.753, 23.43], [9.384, 8.455, 17.206], [5.136, 2.172, 19.83], [8.136, 7.504, 23.009], [6.99, 9.26, 23.435], [-0.008, 3.891, 17.736], [4.444, 4.071, 19.312], [2.996, 5.825, 19.618], [4.129, 7.504, 21.424], [9.432, 5.751, 23.374], [4.129, 4.004, 21.426], [1.409, 4.005, 21.613], [9.432, 9.249, 23.377], [6.092, 4.862, 15.265], [8.344, 5.72, 18.702], [5.669, 9.609, 19.698], [0.231, 2.289, 19.84], [2.065, 0.622, 15.706], [0.15, 5.695, 19.769], [6.658, 7.507, 21.625], [6.19, 2.061, 16.972], [7.167, 5.253, 16.877], [2.823, 9.911, 19.464], [7.949, 8.571, 19.408], [6.051, 2.075, 14.977], [8.802, 5.25, 15.66], [9.547, 10.725, 18.458], [7.424, 8.496, 13.639], [1.396, 7.232, 18.013], [1.446, 0.886, 12.606], [2.071, 4.123, 15.147], [5.06, 1.163, 12.129], [9.588, 5.789, 13.785], [2.876, 9.247, 15.872], [5.489, 4.007, 12.803], [1.217, 7.357, 15.236], [7.913, 2.228, 19.677], [9.41, 7.827, 14.402], [0.347, 4.524, 14.547], [2.34, 5.318, 16.548], [9.167, 1.446, 15.852], [0.257, 9.96, 15.371], [8.886, 10.202, 16.561], [6.487, 7.077, 14.136], [5.07, 5.549, 13.888], [3.604, 4.066, 14.183], [4.821, 2.379, 13.617], [2.83, 7.439, 16.324], [4.367, 10.967, 19.245], [3.948, 7.817, 18.047], [7.272, 10.844, 17.57], [6.459, 7.08, 17.221]]}, "run_times": ["melt and quench of 2 cells with the learned potential PET-MAD, 64 runs (170 atoms): 2,412 to 5,219 s each on 4 vCPUs (AMD EPYC, Intel Xeon).", "r²SCAN relaxation, 128 runs (170 atoms): 120 to 754 s each on 16 vCPUs (AMD EPYC, Intel Xeon).", "HSE06 single point, 4 runs (170 atoms): 473 to 785 s each on 16 vCPUs (AMD EPYC, Intel Xeon)."]}